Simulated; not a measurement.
{"formula": "V2MoAl", "space_group": "P4/mmm", "property": "Bader charges", "method": {"name": "r²SCAN, with Bader's analysis of the density", "program": "our DFT code", "known_error": "In our tests on over 100 crystals, our DFT code's and VASP's mean charges of an element differed by 0.01 e in the median, and by about 0.3 e at most, in perchlorates, where our DFT code's match a calculation with all the electrons."}, "notes": ["A Bader charge is not an oxidation state: in a salt it's usually smaller, and in an alloy it also counts how the atoms share the space.", "Our own script averages the atoms' charges, and gives any maximum of the density on a bond between two like atoms of a non-metal or metalloid to those atoms.", "Electrons between the atoms, as in an electride, count as an atom's unless the density has a maximum there.", "The remaining notes are on the crystal's structure and ground state.", "r²SCAN can give a metal moments that are too large, or that the real one lacks, and can choose the wrong order."], "values": {"mean_charges_e": {"V": 0.45, "Mo": -0.84, "Al": -0.06}, "mean_basin_volumes_Å3": {"V": 12.4, "Mo": 18.7, "Al": 14.7}}, "structure": {"cell": {"a": 3.147, "c": 5.873}, "sites": [["V", "2g", 0, 0, 0.2401], ["Mo", "1c", 0.5, 0.5, 0], ["Al", "1d", 0.5, 0.5, 0.5]], "relaxed_in": "r²SCAN", "starting_structure": "a calculated one from the Alexandria database"}, "ground_state": {"method": "r²SCAN", "program": "our DFT code", "energy_above_hull_meV_per_atom": 72, "magnetic_order": "antiferromagnetic"}, "notes_on_the_results": {"notes": ["The remaining notes are on the crystal's structure and ground state.", "Another structure of this formula, one from OQMD in space group Ama2, lies 27 meV per atom below the crystal."]}, "run_times": {"this_property": ["Our DFT code, r²SCAN single point with Bader charges (4 atoms, 3,584 k-points, spin-polarised): 2.4 min on 4 vCPUs (Intel Xeon)."]}}